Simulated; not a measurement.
{"material": "amorphous HfO₂", "defect": "interstitial K", "method": "These results are calculated by density functional theory, in the hybrid HSE06 unless a key names another functional. The film is modelled by 6 periodic cells, with no surface, which were chosen from 12 for a low energy and a wide gap. First the learned potential PET-MAD-S 1.6 quenched them from the melt at about 70 K/ps, with springs to keep hot anions from pairing. r²SCAN then aged each by keeping whichever of over 100 local disturbances lowered it, and r²SCAN+rVV10 relaxed it to zero stress. Plain r²SCAN then relaxed its atoms once more. Each site is a random hollow of a cell. The film only relaxes about the defect, and isn't melted or annealed with it, so an impurity that was there during growth may be bonded otherwise. The search can move the defect by a bond or more, and to another place at each charge. Our plane-wave PAW DFT code relaxed each charge at fixed volume and spin, first in r²SCAN (500 eV) from distorted starts and from the neighbouring charges' structures, and then in HSE06 (450 eV) from the best of those, at Γ. Spin–orbit coupling and zero-point motion are left out. Charged cells have Kumagai and Oba's correction, and vertical levels that of Gake et al., both in our own code, with the film's dielectric constants from perturbation theory in r²SCAN, at Γ in one to three of its cells.", "known_error": "In our tests, mostly on vacancies, H and main-group guests in oxides and nitrides, a site's thermodynamic level in HSE06 moved by 0.05 eV in VASP at the same structures (root mean square), by 0.2 in a cell four times as large, and by 0.2 with 60% more starts, which moved a mean of six sites by 0.1. Most hardly moved, and a few by 1 eV or more. Those starts moved HSE06's vertical levels by 0.4 eV, and formation energies in both HSE06 and r²SCAN by 0.2, apart from two sites in Si₃N₄. Where we compared them, HSE06's gaps of such cells lay from about 1.5 eV under measured ones (SiO₂ and AlN) to about 1 over (Nb₂O₅), so whether a level near an edge is in a real film's gap isn't settled.", "check_against_measurements": "In HSE06, eleven vertical levels in amorphous oxides were 0.9 eV from measured absorption, photoemission and detrapping energies (root mean square), which misses our bar of 0.6, though an absorption also has the attraction that these leave out. The error in a change was 1.2 eV, against 2.1 for predicting none. HSE06's thermodynamic levels in two silicate glasses failed against redox potentials in melts: under 80% of pairs were in order, and changes were worse than predicting none. A melt compensates each charge and these cells don't, and the errors follow the defect's charge, by about 1 eV for each unit.", "definitions": "A level is the Fermi level at which two relaxed charges are equal in energy, whatever barrier lies between them. A vertical level keeps the atoms of its first charge, and has no attraction between electron and hole. Each method's edges are its own highest filled and lowest empty levels of the same cell with nothing added. They can be tail states, and they and the film's own traps can lie on the miscoordinated atoms that a fast quench leaves. U is the level at which a charge gains an electron less that at which it loses one. It is given only at sites where every carrier is on or beside the defect, and the spin on the K changes in both steps with no bond between anions made or broken, so its mean needn't be the difference of the mean levels. A carrier counts as spread if under about half of it lies in a sphere of 15 atoms' volume. So small a cell can't hold a shallow, hydrogen-like state. A state with no unpaired electron is spin-restricted. Each method has its own state of each charge, which is the lowest that it found, except that one with a spread carrier has to be 0.7 eV lower to count, and one with a carrier trapped elsewhere 0.5 eV. Charges that weren't tried can be lower, as the film itself can trap further carriers. A bond is any contact within 0.45 Å of the covalent radii's sum that no third atom bridges at over 80°. Formation energies have the Fermi level at the method's own valence edge, and exchange atoms with bcc K. They leave out what the glass itself gained, where undoing the defect shows a gain. If the K held all the change, its formal valence would be the charge. An atom's spin or share is that in its Voronoi cell.", "charges_tried": ["+1", "0"], "site": "6 of 6", "place_angstrom": [6.92, 3.21, 10.52], "the_host_cells_atoms_by_number_of_bonds_in_r2scan": {"Hf": {"5": 1, "6": 12, "7": 19, "8": 4}, "O": {"2": 3, "3": 42, "4": 25, "5": 2}}, "structure_before_relaxing_made_from_the_r2scan_host": {"lattice_angstrom": [[11.318, 0.218, -0.187], [0.216, 10.967, -0.018], [-0.187, -0.018, 10.689]], "positions_angstrom": {"Hf1": [10.1, 7.27, 6.88], "Hf2": [10.08, 7.34, -0.16], "Hf3": [4.22, 4.71, 1.27], "Hf4": [3.18, 8.56, 7.41], "Hf5": [4.3, 5.72, 5.97], "Hf6": [0.74, 1.91, 9.26], "Hf7": [3.31, 7.65, 10.53], "Hf8": [9.92, 6.94, 3.65], "Hf9": [4.31, 1.42, 3.61], "Hf10": [8.03, 4.73, 6.18], "Hf11": [7.99, 10.23, 10.1], "Hf12": [1.18, 5.61, 9.34], "Hf13": [7.8, 1.91, 4.42], "Hf14": [5.63, 3.45, 8.88], "Hf15": [8.94, 9.8, 5.06], "Hf16": [10.22, 3.78, 3.94], "Hf17": [-0.33, 9.79, 8.67], "Hf18": [8.78, 4.35, 9.51], "Hf19": [6.71, 10.39, 2.45], "Hf20": [6.57, 7.14, 8.35], "Hf21": [2.04, 3.28, 3.38], "Hf22": [1.45, 6.5, 2.17], "Hf23": [1.15, 5.49, 5.66], "Hf24": [7.9, 4.55, 2.11], "Hf25": [3.75, 8.6, 3.21], "Hf26": [6.62, 7.55, 4.53], "Hf27": [10.22, 2.08, 1.03], "Hf28": [1.9, 0.21, 1.03], "Hf29": [3.78, 1.9, 6.77], "Hf30": [4.54, -0.04, 9.56], "Hf31": [0.54, 1.5, 5.99], "Hf32": [6.94, 7.34, 1.05], "Hf33": [6.18, 10.42, 6.59], "Hf34": [1.08, 9.06, 5.13], "Hf35": [10.05, 9.96, 1.89], "Hf36": [8.76, 1.84, 7.6], "O37": [9.69, 5.17, 2.56], "O38": [3.11, 9.21, 5.15], "O39": [9.78, 5.43, 5.28], "O40": [1.72, 8.12, 3.36], "O41": [7.88, 0.41, 6.14], "O42": [3.01, 9.28, 1.21], "O43": [3.91, 9.16, 9.28], "O44": [-0.02, 0.03, 1.91], "O45": [1.46, 3.71, 9.03], "O46": [4.67, 6.93, 7.61], "O47": [5.22, 1.12, 5.49], "O48": [6.82, 5.11, 8.75], "O49": [8.09, 9.11, 1.48], "O50": [5.84, 8.35, 2.53], "O51": [0.67, 3.43, 5.29], "O52": [7.43, 2.56, 8.99], "O53": [6.85, 9.63, 4.55], "O54": [2.89, 4.73, 4.82], "O55": [10.83, 1.2, 7.48], "O56": [6.56, 8.44, 6.69], "O57": [8.64, 3.49, 0.59], "O58": [6.64, 10.46, 8.54], "O59": [4.18, 3.32, 2.84], "O60": [8.41, 6.46, 7.53], "O61": [6.31, 1.42, 3.07], "O62": [10.65, 7.96, 8.67], "O63": [4.65, 7.15, 4.48], "O64": [10.56, 7.67, 1.81], "O65": [8.84, 0.55, 0.82], "O66": [4.28, 10.51, 7.26], "O67": [7.81, 4.04, 4.18], "O68": [8.43, 6.07, 0.42], "O69": [6.09, 5.48, 1.71], "O70": [6.28, 10.68, 0.41], "O71": [13.85, 1.58, 2.38], "O72": [8.97, 2.56, 2.78], "O73": [8.68, 7.77, 5.19], "O74": [9.27, 3.87, 7.57], "O75": [4.69, 10.48, 3.01], "O76": [0.48, 5.53, 3.71], "O77": [0.31, 5.68, 7.47], "O78": [3.1, 5.57, 10.33], "O79": [8.67, 10.98, 3.39], "O80": [-0.68, 5.29, -0.74], "O81": [1.95, 1.55, 7.47], "O82": [4.43, 3.86, 7.11], "O83": [10.03, 2.55, 9.59], "O84": [2.17, 4.61, 1.87], "O85": [4.95, 3.51, 10.67], "O86": [4.87, 1.65, 8.45], "O87": [10.4, 9.15, 3.78], "O88": [9.76, 2.22, 5.3], "O89": [2.78, 1.97, 4.98], "O90": [3.51, 6.84, 1.9], "O91": [2.57, 6.8, 6.28], "O92": [0.65, 10.94, 4.84], "O93": [10.21, 9.42, -0.15], "O94": [1.0, 6.91, 0.3], "O95": [5.38, 7.29, 10.3], "O96": [8.98, 0.03, 8.69], "O97": [7.32, 2.83, 6.29], "O98": [11.37, 7.46, 5.24], "O99": [12.01, 2.19, 11.05], "O100": [2.2, 7.41, 8.86], "O101": [10.13, 9.39, 6.61], "O102": [0.15, 2.76, 2.81], "O103": [7.8, 8.15, 9.74], "O104": [3.03, 0.9, 10.38], "O105": [7.86, 6.76, 3.06], "O106": [1.33, 9.34, 7.2], "O107": [0.72, -0.22, 9.83], "O108": [6.39, 5.84, 5.77], "K109": [6.92, 3.21, 10.52]}}, "gap_in_hse06_ev": 5.61, "gap_in_r2scan_ev": 4.49, "levels": [{"charges": "+1/0", "above_valence_edge_in_hse06_ev": 4.8, "below_conduction_edge_in_hse06_ev": 0.81, "above_valence_edge_in_r2scan_ev": 4.0, "notes_on_hse06": ["Here a carrier lies mainly on the film's atoms beyond the defect's first neighbours at charge 0, in a trap that the film has anyway or that the defect made."]}], "states_in_hse06": [{"charge": "+1", "unpaired_electrons": 0, "lowest_of_the_charges_tried_at_fermi_levels": "below 4.80 eV", "formation_energy_in_r2scan_ev": -3.5, "correction_included_in_hse06_ev": 0.3, "bonds_of_the_added_K": "O at 2.47, O at 2.49, O at 2.53, O at 2.54, O at 2.68, O at 2.69, O at 3.11 Å", "unpaired_electrons_tried_in_either_method": [0], "starts": {"HSE06": 1, "r²SCAN": 7}, "largest_force_ev_per_angstrom": 0.056, "relaxed_positions_of_atoms_that_moved_over_0.15_angstrom": {"Hf14": [5.59, 3.52, 8.7], "O85": [4.85, 3.71, 10.46], "O104": [3.22, 0.84, 10.56], "K109": [6.42, 2.08, 11.46]}}, {"charge": "0", "unpaired_electrons": 1, "carriers": "some trapped elsewhere in the film", "lowest_of_the_charges_tried_at_fermi_levels": "above 4.80 eV", "formation_energy_in_r2scan_ev": 0.5, "bonds_of_the_added_K": "O at 2.48, O at 2.48, O at 2.52, O at 2.54, O at 2.68, O at 2.70, O at 3.09 Å", "atoms_with_most_spin": [{"atom": "Hf15", "spin": 0.2, "from_the_added_atom_angstrom": 5.8, "bonds": "O at 2.03, O at 2.05, O at 2.05, O at 2.06, O at 2.12, O at 2.21 Å"}, {"atom": "Hf19", "spin": 0.13, "from_the_added_atom_angstrom": 3.3, "bonds": "O at 2.12, O at 2.13, O at 2.13, O at 2.15, O at 2.18, O at 2.22, O at 2.22 Å"}, {"atom": "Hf26", "spin": 0.1, "from_the_added_atom_angstrom": 6.6, "bonds": "O at 2.04, O at 2.09, O at 2.11, O at 2.14, O at 2.16, O at 2.25, O at 2.38 Å"}], "other_minima": [{"uncorrected_energy_over_this_in_hse06_ev": 0.21, "unpaired_electrons": 1}], "unpaired_electrons_tried_in_either_method": [1], "starts": {"HSE06": 3, "r²SCAN": 14}, "largest_force_ev_per_angstrom": 0.046, "relaxed_positions_of_atoms_that_moved_over_0.15_angstrom": {"Hf14": [5.58, 3.51, 8.71], "Hf19": [6.75, 10.24, 2.56], "O53": [6.72, 9.68, 4.66], "O59": [4.19, 3.23, 2.72], "O85": [4.83, 3.68, 10.47], "O104": [3.18, 0.84, 10.55], "K109": [6.42, 2.07, 11.49]}}]}